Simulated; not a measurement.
{"kind": "a ferroelectric domain wall's energy and its barrier to moving", "material": "MgS", "phase": "wurtzite (P6₃mc), whose non-polar parent has flat hexagonal layers. That phase is assumed, and needn't be the stable one, nor switch in practice", "condition": "on its own relaxed lattice", "wall": "180° wall on (31-40), an IDB* with a kink every 3½ cells, whose step moves those kinks", "method": "Plane-wave PAW DFT at 0 K, with no applied field and no zero-point energy, in our DFT code, whose builds are named with the runs below. The main method is r²SCAN+rVV10, on whose forces the structures were relaxed. The periodic cell has 140 sites and two walls, and is 34 Å long. Its first two vectors are the single domain's, and its third was free. The two domains were joined at a plane and relaxed, from 3 starts. The learned potential PET-MAD then relaxed 15 shaken or shifted copies of one wall, and DFT tried 1 of the other forms that it found. The step is a climbing elastic band of 7 images, on which one wall moves by 0.97 Å to its next like place, everywhere at once. PET-MAD relaxed 4 starting paths, and DFT 2 of them, with steps that the potential proposed. All that was done again in r²SCAN and PBEsol, each from its own relaxed crystal. The values in LDA and HSE06 are single points on the main method's structures, stretched to each one's own lattice, which tend to agree better than separate relaxations would. Our DFT code's energies are on a 3×2×1 k-mesh through Γ, where the relaxations had it shifted, at a cutoff of 330 eV (300 in HSE06). Its search for lower electronic states was on for each of those points, which were closed shells, without spin. A real wall moves far more easily, by small nuclei and with the help of heat.", "numerical_checks": "In a few early wurtzites and PbTiO₃, VASP's wall energies and barriers on the same structures lay within 3% of these. In 19 walls a search three times as wide changed no energy by over 0.1%, and lowered no barrier by over 3.4 mJ/m² (7%). In short cells of 17 wurtzites and PbTiO₃ the RPA's wall energies lay 3 to 14% over r²SCAN's, and its barriers within 9%. In AgI, CuI and CuBr its energies were 25 to 290% higher, and its barriers up to 41%. In nine fluorites its energies lay within 3%, but for the Pbca wall's, which were about 10 mJ/m² (35 to 71%) lower, and its barriers were up to 54% higher. In longer cells GaN's values moved by under 1%, and the energy and barrier of PbTiO₃'s 90° wall by 1.5 and 11%.", "series": ["Domain walls in MgS, on its own relaxed lattice, changing the wall", "The 180° wall on (31-40), an IDB* with a kink every 3½ cells, whose step moves those kinks, in bulk MgS that is strained across its polar axis, changing the biaxial strain", "The 180° wall on (31-40), an IDB* with a kink every 3½ cells, whose step moves those kinks, in crystals of the wurtzite family on their own lattices, changing the crystal"], "lab_check": "No measured barrier or binding energy was found, nor any directly measured wall energy, so those are unchecked. The main method met five of six marks on walls' structure and gap, which were set beforehand. At GaN's (10-10) wall one domain's Ga layers lie 7.5 pm along c from the other's N layers, against a measured 8 ± 1 (7% less), and the wall expands by 4.7 pm, against 0 ± 4, which is the miss (1.7% of the planes' spacing; Labat et al., doi:10.1021/acsnano.5b03857). That plane is lower than (11-20), as is seen. The gap there is unchanged within 0.4%, where luminescence suggests a fall of 0.55% (arXiv:1607.04036). That met its mark only barely, so small changes of a gap shouldn't be trusted. In GaN with 31% Sc, the steps between facing columns are 2% larger for the metals, and 15% smaller for N, than those imaged in a film that its authors modelled at that share (arXiv:2312.08645).", "wall_energy_mJ_per_m2": {"r²SCAN+rVV10": 101.4, "r²SCAN": 92.6, "PBEsol": 90.0, "LDA": 100.5, "HSE06": 85.5}, "barrier_to_one_step_mJ_per_m2": {"r²SCAN+rVV10": 50.2, "r²SCAN": 50.2, "PBEsol": 45.4, "LDA": 48.2, "HSE06": 49.0}, "agreement": "The methods agree on the sign of the wall's energy, and span 16% of the largest value. The methods agree on the sign of the barrier, and span 10% of the largest value.", "frame": "The wall lies in the xy plane, with the domain A above it and B below, and a step moves it upwards, so that B grows. From the non-polar parent, A's cations are shifted against its anions towards +x, and B's towards −x, and at a 90° wall both towards +z as well. A row is a line of atoms along x.", "in_r²SCAN+rVV10": {"single_domain": {"lattice_Å": {"a": 4.018, "c": 6.437}, "change_of_polarisation_as_the_wall_passes_by_Berry_phases_µC_per_cm2": 109.3}, "expansion_across_the_wall_pm": 8, "offset_of_A's_cation_lattice_from_B's_along_x_and_y_pm": [104, -1], "rows_across_the_wall": {"columns": "element, height above the wall (Å), shift along x (Å) from the middle of its three anions in the basal plane and the two along c", "rows": ["Mg -7.9 -0.767", "Mg -7.6 -0.767", "Mg -6.9 -0.767", "Mg -6.6 -0.766", "Mg -6.0 -0.770", "Mg -5.6 -0.765", "Mg -5.0 -0.772", "Mg -4.7 -0.768", "Mg -4.0 -0.771", "Mg -3.7 -0.764", "Mg -3.1 -0.766", "Mg -2.7 -0.759", "Mg -2.1 -0.663", "Mg -1.8 -0.760", "Mg -1.1 -0.664", "Mg -0.8 -0.655", "Mg -0.2 -0.658", "Mg 0.2 0.658", "Mg 0.8 0.655", "Mg 1.1 0.664", "Mg 1.8 0.760", "Mg 2.1 0.663", "Mg 2.7 0.758", "Mg 3.1 0.766", "Mg 3.7 0.764", "Mg 4.0 0.770", "Mg 4.7 0.768", "Mg 5.0 0.771", "Mg 5.6 0.765", "Mg 6.0 0.770", "Mg 6.6 0.766", "Mg 6.9 0.767", "Mg 7.6 0.767", "Mg 7.9 0.767", "Mg 8.5 0.767"]}, "bonds_and_charges": {"about": "An ion's neighbours are the counter-ions within 1.27 times the mean of its three shortest bonds.", "in_a_domain": {"Mg": {"ions_by_number_of_neighbours": {"4": 2}, "shortest_mean_longest_bond_Å": [2.443, 2.445, 2.451], "least_and_most_Bader_charge": [1.68, 1.68]}, "S": {"least_and_most_Bader_charge": [-1.68, -1.68]}}, "within_2.9_Å_of_the_wall": {"Mg": {"ions_by_number_of_neighbours": {"4": 12}, "shortest_mean_longest_bond_Å": [2.42, 2.443, 2.474], "least_and_most_Bader_charge": [1.68, 1.68]}, "S": {"least_and_most_Bader_charge": [-1.68, -1.68]}}, "the_same_at_the_top_of_the_step": {"Mg": {"ions_by_number_of_neighbours": {"3": 1, "4": 11}, "shortest_mean_longest_bond_Å": [2.398, 2.44, 2.509], "least_and_most_Bader_charge": [1.68, 1.68]}, "S": {"least_and_most_Bader_charge": [-1.68, -1.68]}}}, "step": {"wall's_area_in_the_cell_Å2": 93.3, "images'_energies_meV": [0, 140, 292, 237, 154, 237, 292, 140, 0], "share_of_the_step's_dipole_by_formal_charges": [0.0, 0.12, 0.29, 0.39, 0.5, 0.61, 0.71, 0.88, 1.0], "furthest_move": "Mg, by 1.02 Å", "order": "The cell's 2 moving rows go one after another.", "field_that_would_tilt_every_image_below_the_start_to_first_order_MV_per_cm": 19.0}}, "in_r²SCAN": {"lattice_Å": {"a": 4.028, "c": 6.456}, "change_of_polarisation_as_the_wall_passes_by_Berry_phases_µC_per_cm2": 108.9}, "in_PBEsol": {"lattice_Å": {"a": 4.026, "c": 6.422}, "change_of_polarisation_as_the_wall_passes_by_Berry_phases_µC_per_cm2": 108.2}, "band_edges": {"about": "On the k-mesh, with the potentials lined up in the middles of the domains.", "r²SCAN+rVV10": {"gap_of_a_single_domain_eV": 4.119, "gap_of_the_cell_with_walls_eV": 4.062, "shifts_of_its_valence_and_conduction_edges_eV": [0.07, 0.01]}, "HSE06": {"gap_of_a_single_domain_eV": 4.524, "gap_of_the_cell_with_walls_eV": 4.472, "shifts_of_its_valence_and_conduction_edges_eV": [0.06, 0.01]}}, "structure_in_r²SCAN+rVV10": {"about": "The atoms within 5.5 Å of the plane where the domains were joined, in Å.", "cell": [[6.437, 0.0, 0.0], [0.0, 14.488, 0.0], [0.0, 8.345, 33.94]], "atoms": ["Mg 2.771 -1.237 -5.034", "S 0.321 -1.230 -5.016", "Mg -0.444 7.135 -4.703", "S 3.541 7.124 -4.707", "Mg 2.772 9.351 -4.062", "S 0.321 9.360 -4.045", "Mg -0.441 3.237 -3.736", "S 3.548 3.231 -3.754", "Mg 2.776 5.449 -3.097", "S 0.329 5.463 -3.097", "Mg -0.440 -0.669 -2.756", "S 3.550 -0.682 -2.785", "Mg 2.776 1.543 -2.183", "S 0.303 1.560 -2.141", "Mg -0.441 9.922 -1.785", "S 3.550 9.905 -1.812", "Mg 2.776 12.128 -1.204", "S 0.304 12.147 -1.159", "Mg -0.438 6.053 -0.862", "S 3.526 6.015 -0.854", "Mg 2.780 8.229 -0.223", "S 0.307 8.254 -0.184", "Mg 0.584 2.119 0.224", "S 3.056 2.094 0.186", "Mg 3.801 4.295 0.862", "S -0.162 4.333 0.854", "Mg 0.587 12.708 1.207", "S 3.059 12.689 1.162", "Mg 3.804 0.426 1.786", "S -0.186 0.443 1.813", "Mg 0.587 8.805 2.184", "S 3.061 8.789 2.142", "Mg 3.804 11.017 2.759", "S -0.186 11.030 2.788", "Mg 0.587 4.899 3.097", "S 3.035 4.886 3.097", "Mg 3.804 7.111 3.736", "S -0.185 7.118 3.754", "Mg 0.592 0.997 4.064", "S 3.042 0.988 4.047", "Mg 3.808 3.213 4.703", "S -0.178 3.224 4.706", "Mg 0.593 11.585 5.037", "S 3.042 11.578 5.019"]}, "run_times": ["r²SCAN+rVV10 relaxation of the unit cell in our DFT code, with starts or steps proposed by the learned potential PET-MAD, and its Berry phases (4 atoms): 68 s on 8 vCPUs (Intel Xeon).", "r²SCAN+rVV10 relaxations and elastic bands of a clean wall in our DFT code, with starts or steps proposed by the learned potential PET-MAD (140 atoms): 3,581 s on 16 vCPUs (Intel Xeon).", "r²SCAN+rVV10 single points in our DFT code, with a search for lower electronic states (140 atoms): 294 s on 16 vCPUs (Intel Xeon).", "LDA relaxation of the unit cell in our DFT code, with starts or steps proposed by the learned potential PET-MAD, and its Berry phases (4 atoms): 21 s on 8 vCPUs (AMD EPYC).", "LDA single points in our DFT code, with a search for lower electronic states (140 atoms): 101 s on 16 vCPUs (Intel Xeon).", "HSE06 relaxation of the unit cell in our DFT code, with starts or steps proposed by the learned potential PET-MAD (4 atoms): 16 s on 8 vCPUs (AMD EPYC).", "HSE06 single points in our DFT code, with a search for lower electronic states (140 atoms): 42 s on one H100.", "r²SCAN relaxation of the unit cell in our DFT code, with starts or steps proposed by the learned potential PET-MAD, and its Berry phases (4 atoms): 74 s on 8 vCPUs (Intel Xeon).", "r²SCAN relaxations and elastic bands of a clean wall in our DFT code, with starts or steps proposed by the learned potential PET-MAD (140 atoms): 1,430 s on 16 vCPUs (AMD EPYC).", "r²SCAN single points in our DFT code, with a search for lower electronic states (140 atoms): 128 s on 16 vCPUs (AMD EPYC).", "PBEsol relaxation of the unit cell in our DFT code, with starts or steps proposed by the learned potential PET-MAD, and its Berry phases (4 atoms): 31 s on 8 vCPUs (AMD EPYC).", "PBEsol relaxations and elastic bands of a clean wall in our DFT code, with starts or steps proposed by the learned potential PET-MAD (140 atoms): 1,800 s on 16 vCPUs (Intel Xeon).", "PBEsol single points in our DFT code, with a search for lower electronic states (140 atoms): 113 s on 16 vCPUs (Intel Xeon)."]}